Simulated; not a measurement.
{"formula": "La2CoMnO6", "space_group": "P2_1/c", "property": "effective masses", "method": {"name": "r²SCAN+U without spin–orbit coupling or phonons, as the bare bands' conductivity masses, averaged over each edge's carriers at 300 K", "program": "The DFT code and BoltzTraP2 26.3.1", "known_error": "We have no test on magnets, whose masses depend strongly on the functional and the U."}, "notes": ["A carrier's mass is the harmonic mean over directions.", "The distance to the next band is the least at one k-point, among the states within 0.1 eV of the edge.", "A density-of-states mass is that of one band with both spins which would hold as many carriers.", "The moments are held in their order, which a real crystal may have lost at 300 K. Another order, even of nearly the same energy, can halve or double a heavy mass.", "These masses can depend strongly on the U, and with the same U two codes differed by a quarter in one of our tests. Real carriers in such a crystal may hop as small polarons, which are left out.", "Coordinates of k are in the reciprocal axes of the conventional cell.", "The remaining notes are on the crystal's structure and ground state.", "In our tests on oxides, the gap in r²SCAN with a U missed measured ones by 0.5 eV on average, and was about as often too wide as too narrow.", "r²SCAN+U can choose the wrong magnetic order, or give one to a crystal that really has none."], "values": {"electron_mass_mₑ": 1.4, "electron_masses_by_direction_mₑ": {"along b": 1.2, "at 5° from a": 1.4, "at 5° from the normal to the ab plane": 1.8}, "electron_density_of_states_mass_mₑ": 1.3, "effective_density_of_conduction_states_at_300_K_per_cm3": 3.7e+19, "conduction_bottom_at": "Γ", "distance_to_the_next_conduction_band_of_its_spin_eV": 0.0, "distance_to_the_conduction_bottom_of_the_other_spin_eV": 0.86, "hole_mass_mₑ": 1.1, "hole_masses_by_direction_mₑ": {"at 2° from a": 0.91, "along b": 0.93, "at 2° from the normal to the ab plane": 1.5}, "hole_density_of_states_mass_mₑ": 1.6, "effective_density_of_valence_states_at_300_K_per_cm3": 4.9e+19, "valence_top_at": "zone-boundary point k = (0.5, 0, −1)", "distance_to_the_next_valence_band_of_its_spin_eV": 0.0, "distance_to_the_valence_top_of_the_other_spin_eV": 0.1}, "structure": {"cell": {"a": 5.521, "b": 5.518, "c": 9.559, "beta": 125.54}, "sites": [["La", "4e", 0.2443, 0.0294, 0.7502], ["Co", "2a", 0, 0, 0], ["Mn", "2d", 0.5, 0, 0.5], ["O", "4e", 0.1948, 0.2133, 0.4629], ["O", "4e", 0.2508, 0.7299, 0.4617], ["O", "4e", 0.3298, 0.0107, 0.2595]], "relaxed_in": "r²SCAN+U (U = 2.3 eV on Co and 1.7 eV on Mn)", "starting_structure": "a calculated one from the Materials Project"}, "ground_state": {"method": "r²SCAN+U", "program": "dft", "energy_above_hull_meV_per_atom": 0, "magnetic_order": "ferromagnetic"}, "run_times": {"this_property": ["r²SCAN+U single point with band energies, 6 runs (20 atoms, 200 k-points, spin-polarised): from 33 s (bands at 67 k-points) to 62 s (bands at 289 k-points) on 16 vCPUs (AMD EPYC), summing to 4.8 min.", "BoltzTraP2, band interpolation and Boltzmann transport (20 atoms, 10 bands, 755 irreducible k-points): 45 s on 4 vCPUs (Intel Xeon).", "Together these used 81 vCPU-minutes."]}}